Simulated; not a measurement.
{"formula": "Ni7Pt5", "space_group": "P2", "property": "relaxed structure and formation energy", "method": {"name": "r²SCAN", "program": "dft", "known_error": "On magnetic metals in our tests, it missed measured formation enthalpies by 0.08 eV per atom and volumes by 2% on average. Its competing phases and elements may have used one too. Put on one zero, their energies agreed within 0.13 meV per atom in nine of ten, but about one magnetic run in fifty ended in another state."}, "notes": ["A learned potential took the relaxation's first steps, and DFT finished it. No distortion of lower symmetry was looked for, except any that an order of spins or orbitals brings, so the crystal may be unstable against one.", "The values with spin–orbit coupling rest on a further run, with no atom moved and the spins started along c. All the others leave it out.", "The hull is built from a list of measured and predicted phases of these elements, in the same method. Most of those were relaxed by a learned potential and then loosely by DFT, which in a few left the potential's cell as it was.", "In our tests the cohesive energies of 22 transition metals missed by 0.4 eV per atom on average, and a compound carries its elements' errors in proportion.", "The states at the Fermi level are averaged over about 0.1 eV.", "A label such as Ni1 counts that element's sites, in the structure's order.", "The formation energy is relative to ferromagnetic fcc Ni and fcc Pt.", "Our list of phases has no other structure of this formula, so none was compared.", "r²SCAN can give a metal moments that are too large, or that the real one lacks, and can choose the wrong order."], "values": {"formation_energy_eV_per_atom": -0.095, "energy_above_hull_meV_per_atom": 23, "cohesive_energy_eV_per_atom": 5.18, "band_gap_eV": 0.0, "states_at_fermi_level_per_eV_per_atom": 0.78, "unenhanced_sommerfeld_coefficient_mJ_per_K2_per_mol_of_atoms": 1.85, "density_g_per_cm3": 14.91, "volume_Å3_per_atom": 12.87, "magnetic_order": "ferromagnetic", "kind_of_order_is_decided_in_this_method": true, "net_moment_μB_per_formula_unit": 7.39, "formation_energy_with_spin_orbit_eV_per_atom": -0.089, "band_gap_with_spin_orbit_eV": 0.0, "states_at_fermi_level_with_spin_orbit_per_eV_per_atom": 0.8, "dimensions_of_bonding": 3, "is_polar": true, "nearest_neighbours_Å": {"Ni–Pt": 2.52, "Ni–Ni": 2.58}, "neighbours": {"Ni1": "4 Pt (2 at 2.57 and 2 at 2.59 Å) and 8 Ni at 2.58 to 2.66 Å [cuboctahedron]", "Ni2 and Ni3": "6 Ni at 2.58 to 2.70 Å and 6 Pt at 2.61 to 2.68 Å [cuboctahedron]", "Ni4": "7 Pt (2 at 2.61, 4 at 2.65 and 1 at 2.72 Å) and 5 Ni (1 at 2.64 and 4 at 2.66 Å) [cuboctahedron]", "Ni5": "5 Pt (1 at 2.54, 2 at 2.59 and 2 at 2.61 Å) and 7 Ni at 2.62 to 2.66 Å [cuboctahedron]", "Ni6 and Ni7": "6 Pt at 2.52 to 2.62 Å and 6 Ni at 2.60 to 2.65 Å [cuboctahedron]", "Pt1": "10 Ni at 2.54 to 2.72 Å and 2 Pt at 2.64 Å [cuboctahedron]", "Pt2, Pt4 and Pt5": "7 Ni at 2.58 to 2.65 Å and 5 Pt at 2.64 to 2.77 Å [cuboctahedron]", "Pt3": "9 Ni at 2.52 to 2.67 Å and 3 Pt (2 at 2.68 and 1 at 2.77 Å) [cuboctahedron]"}, "lowest_mixture_of_other_formulas": [{"formula": "NiPt", "space_group": "P4/mmm", "share_of_atoms": 0.667, "formation_energy_eV_per_atom": -0.132, "structure_is_from": "the Materials Project"}, {"formula": "Ni3Pt", "space_group": "Pm-3m", "share_of_atoms": 0.333, "formation_energy_eV_per_atom": -0.09, "structure_is_from": "the Materials Project"}], "energy_above_that_mixture_meV_per_atom": 23}, "structure": {"cell": {"a": 4.533, "b": 7.908, "c": 4.588, "beta": 110.17}, "sites": [["Ni", "1a", 0, 0, 0], ["Ni", "1a", 0, 0.3265, 0], ["Ni", "1a", 0, 0.6677, 0], ["Ni", "1b", 0, 0.4968, 0.5], ["Ni", "1b", 0, 0.8305, 0.5], ["Ni", "1c", 0.5, 0.1642, 0], ["Ni", "1d", 0.5, 0.9969, 0.5], ["Pt", "1b", 0, 0.1523, 0.5], ["Pt", "1c", 0.5, 0.4954, 0], ["Pt", "1c", 0.5, 0.8461, 0], ["Pt", "1d", 0.5, 0.3241, 0.5], ["Pt", "1d", 0.5, 0.6712, 0.5]], "relaxed_in": "r²SCAN", "before_relaxation": {"source": "a calculated one from the Alexandria database", "space_group": "P2", "cell": {"a": 4.569, "b": 7.935, "c": 4.631, "beta": 110.23}, "sites": [["Ni", "1a", 0, 0, 0], ["Ni", "1a", 0, 0.3279, 0], ["Ni", "1a", 0, 0.6683, 0], ["Ni", "1b", 0, 0.4987, 0.5], ["Ni", "1b", 0, 0.8302, 0.5], ["Ni", "1c", 0.5, 0.1651, 0], ["Ni", "1d", 0.5, 0.9986, 0.5], ["Pt", "1b", 0, 0.1532, 0.5], ["Pt", "1c", 0.5, 0.4967, 0], ["Pt", "1c", 0.5, 0.846, 0], ["Pt", "1d", 0.5, 0.3255, 0.5], ["Pt", "1d", 0.5, 0.6717, 0.5]]}}, "notes_on_the_results": {"notes": ["The relaxed crystal is itself among the listed phases, one from Alexandria."]}, "run_times": {"relaxation_and_ground_state": ["The learned potential PET-OMat, first guess at the structure, which DFT may not use (12 atoms): 8 s on 4 vCPUs (AMD EPYC).", "r²SCAN single point, 2 runs (12 atoms): 35 s (288 k-points, light settings) and 45 s (60 k-points, spin-polarised) on 4 vCPUs (AMD EPYC).", "r²SCAN single point, 17 runs (spin-polarised): from 31 s (12 atoms, 288 k-points, light settings) to 5.6 min (24 atoms, 160 k-points, light settings) on 16 vCPUs (AMD EPYC), summing to 26 min.", "r²SCAN relaxation, 4 runs (spin-polarised): from 63 s (12 atoms, 256 k-points, 5 steps) to 3.0 min (24 atoms, 128 k-points, 5 steps) on 16 vCPUs (AMD EPYC), summing to 7.1 min.", "r²SCAN single point, 30 runs (spin-polarised, light settings): from 86 s (12 atoms, 288 k-points) to 25 min (24 atoms, 144 k-points) on 16 vCPUs, summing to 4.2 h.", "r²SCAN single point, 5 runs (24 atoms, 144 k-points, spin-polarised, light settings): 6.0 to 31 min each on 32 vCPUs, summing to 64 min.", "r²SCAN single point, with its SCF unconverged, 11 runs (24 atoms, 144 k-points, spin-polarised, light settings): 5.3 to 12 min each on 16 vCPUs (AMD EPYC), summing to 85 min.", "r²SCAN single point with band energies, 2 runs (12 atoms, 600 k-points, bands at 203 k-points, spin-polarised): 2.0 to 2.1 min each on 16 vCPUs (AMD EPYC).", "r²SCAN single point with density of states (12 atoms, 126 k-points, 1,008-point k-mesh for the density of states, spin-polarised): 47 s on 16 vCPUs (AMD EPYC).", "r²SCAN+SOC single point with density of states (12 atoms, 126 k-points, 1,008-point k-mesh for the density of states): 14 min on 16 vCPUs (AMD EPYC).", "Together these used 137 vCPU-hours."]}}